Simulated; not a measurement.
{"formula": "Li2CuBr2Cl", "space_group": "Cmc2_1", "property": "relaxed structure and formation energy", "method": {"name": "r²SCAN", "program": "dft", "known_error": "On oxides and halides in our tests, it missed measured formation enthalpies by 0.07 eV per atom and volumes by 1% on average. Its competing phases and elements may have used any of our builds. Put on one zero, their energies agreed within 0.13 meV per atom in nine of ten, but about one magnetic run in fifty ended in another state."}, "notes": ["A learned potential took the relaxation's first steps, and DFT finished it. No distortion of lower symmetry was looked for, except any that an order of spins or orbitals brings, so the crystal may be unstable against one.", "The hull is built from a list of measured and predicted phases of these elements, in the same method. Most of those were relaxed by a learned potential and then loosely by DFT, which in a few left the potential's cell as it was.", "In our tests the cohesive energies of 22 transition metals missed by 0.4 eV per atom on average, and a compound carries its elements' errors in proportion.", "The formation energy is relative to bcc Li, fcc Cu, solid Br₂ and Cl₂ molecules.", "Our list of phases has no other structure of this formula, so none was compared.", "r²SCAN binds monovalent Cu in halides too weakly against divalent Cu and the metal, by 0.3 to 0.5 eV for each Cu atom in our tests against measurement. So it makes the real CuCl, CuBr and CuI unstable, and halides with less Cu too stable.", "r²SCAN puts Cu's and Ag's filled d levels too high, so such a compound's gap is typically 1 to 2 eV too narrow, and can close."], "values": {"formation_energy_eV_per_atom": -1.357, "energy_above_hull_meV_per_atom": 40, "cohesive_energy_eV_per_atom": 3.19, "band_gap_eV": 2.71, "gap_is_direct": true, "least_direct_gap_eV": 2.71, "density_g_per_cm3": 3.32, "volume_Å3_per_atom": 22.74, "magnetic_order": "none", "dimensions_of_bonding": 3, "is_polar": true, "nearest_neighbours_Å": {"Cu–Cl": 2.31, "Li–Cl": 2.37, "Cu–Br": 2.46}, "neighbours": {"Li": "1 Cl at 2.37 Å and 3 Br at 2.53 Å [LiClBr₃ tetrahedron, angles 106 to 114°]", "Cu": "2 Cl at 2.31 and 2.34 Å and 2 Br at 2.46 Å [CuCl₂Br₂ tetrahedron, angles 106 to 114°]", "Br": "1 Cu at 2.46 Å and 3 Li at 2.53 Å", "Cl": "2 Cu at 2.31 and 2.34 Å and 2 Li at 2.37 Å"}, "shortest_distances_of_other_pairs_Å": {"Li–Cu": 3.81, "Li–Li": 3.84, "Cu–Cu": 3.89}, "lowest_mixture_of_other_formulas": [{"formula": "LiBr", "space_group": "P6_3mc", "share_of_atoms": 0.333, "formation_energy_eV_per_atom": -1.743, "structure_is_from": "the Materials Project"}, {"formula": "LiCl", "space_group": "Fm-3m", "share_of_atoms": 0.333, "formation_energy_eV_per_atom": -2.071, "structure_is_from": "the Materials Project"}, {"formula": "Cu3Br4", "space_group": "P-43m", "share_of_atoms": 0.292, "formation_energy_eV_per_atom": -0.432, "structure_is_from": "OQMD"}, {"formula": "Cu", "share_of_atoms": 0.042}], "energy_above_that_mixture_meV_per_atom": 40}, "structure": {"cell": {"a": 12.16, "b": 6.915, "c": 6.491}, "sites": [["Li", "8b", 0.1581, 0.1782, 0], ["Cu", "4a", 0, 0.345, 0.4737], ["Br", "8b", 0.1616, 0.1726, 0.6104], ["Cl", "4a", 0, 0.3449, 0.1172]], "relaxed_in": "r²SCAN", "before_relaxation": {"source": "a calculated one from the Alexandria database", "space_group": "Cmc2_1", "cell": {"a": 12.294, "b": 6.978, "c": 6.55}, "sites": [["Li", "8b", 0.1583, 0.1794, 0], ["Cu", "4a", 0, 0.3428, 0.4705], ["Br", "8b", 0.1616, 0.1716, 0.6098], ["Cl", "4a", 0, 0.347, 0.1166]]}}, "notes_on_the_results": {"notes": ["Through its 3 Br and 1 Cl, Li shares corners with 7 Li (Li–Cl/Br–Li 107 to 109°) and 5 Cu. Through its 2 Br and 2 Cl, Cu shares corners with 10 Li and 2 Cu (Cu–Cl–Cu 113°).", "The LiBr in the mixture lies 7 meV per atom below its usual form, which is in space group Fm-3m (COD 9008664).", "No moments survive from a start with parallel spins.", "The band gap is direct, at Γ."]}, "run_times": {"relaxation_and_ground_state": ["The learned potential PET-MAD, first guess at the structure, which DFT may not use (12 atoms): 11 s on 4 vCPUs (Intel Xeon).", "r²SCAN single point, 2 runs (12 atoms): 23 s (36 k-points, spin-polarised) and 28 s (144 k-points) on 4 vCPUs (Intel Xeon).", "r²SCAN relaxation (12 atoms, 36 k-points, 5 steps): 23 s on 4 vCPUs (Intel Xeon).", "r²SCAN single point with band energies, 2 runs (12 atoms, 36 k-points): 12 s (bands at 4 k-points) and 28 s (bands at 63 k-points) on 4 vCPUs (Intel Xeon).", "Together these used 8.3 vCPU-minutes."]}}